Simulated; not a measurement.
{"formula": "Ba3Lu4O9", "space_group": "R3", "property": "point defect", "of": {"defect": "interstitial H"}, "method": {"name": "DD-RSH-CAM supercell at one k-point, with the atoms relaxed from where r²SCAN left them after a search in PBEsol, and corrected for its size, with r²SCAN's changes of energy in a larger supercell of 176 atoms", "program": "VASP 6.6.1, with our DFT code for the band gap and the permittivities, and pydefect 0.10.1 for the correction", "known_error": "Hydrogen's levels were 0.13 eV from measured ones on average in eight semiconductors, though in wide gaps it came out deep where a shallow state is also seen; those tests had no larger supercell and no relaxation in the hybrid."}, "notes": ["Charges from +1 to −1 were calculated, in a supercell of 64 atoms whose images lie 10.8 Å apart. There, at one mean-value k-point, away from Γ, VASP relaxed 33 defect structures with PBEsol, and then, with r²SCAN, the best at each charge that the defect held. A relaxation stops, often at its first step in the second functional, once it is predicted to gain under 4 meV more in the first or 8 meV in the second, and that gain is counted. One that runs out of steps may have up to 50 meV left. The size correction (after Kumagai and Oba) uses a static permittivity of 19 to 45 by axis.", "Only its likeliest places were calculated, so a lower one may have been missed. Only the nearest neighbours are listed, so longer bonds may be left out.", "In our tests on nine oxides of Zn, Cd or main-group metals, DD-RSH-CAM's gap was always wider than the measured one, by 0.7 eV on average. So this gap may be too wide, and levels may lie nearer one edge or both than is given.", "The remaining notes are on the crystal's structure and ground state.", "The gap in r²SCAN is typically 20 to 30% too narrow, by our tests."], "values": {"host_band_gap_eV": 6.42, "stable_charges": [1, -1], "transition_levels": [{"charges": "+1/-1", "above_valence_band_eV": 4.13, "below_conduction_band_eV": 2.29}]}, "structure": {"cell": {"a": 5.999, "c": 24.866}, "sites": [["Ba", "3a", 0, 0, 0], ["Ba", "3a", 0, 0, 0.1617], ["Ba", "3a", 0, 0, 0.5829], ["Lu", "3a", 0, 0, 0.2987], ["Lu", "3a", 0, 0, 0.4233], ["Lu", "3a", 0, 0, 0.7373], ["Lu", "3a", 0, 0, 0.8623], ["O", "9b", 0.0009, 0.5412, 0.5808], ["O", "9b", 0.0137, 0.443, 0.0247], ["O", "9b", 0.1134, 0.7646, 0.4683]], "relaxed_in": "r²SCAN", "starting_structure": "a calculated one from the Materials Project"}, "ground_state": {"method": "r²SCAN", "program": "our DFT code", "energy_above_hull_meV_per_atom": 0, "magnetic_order": "none"}, "notes_on_the_results": {"notes": ["VASP then relaxed the perfect cell and three of the defect's structures in DD-RSH-CAM, on the same lattice. The perfect cell's atoms moved by up to 0.03 Å, which gained 0.07 eV, and the defect's structures were given the same moves beforehand. The valence-band top is the perfect cell's highest level, moved by r²SCAN's step from its k-point to the true top. The gap of 6.42 eV is DD-RSH-CAM's by our DFT code on r²SCAN's structure, plus the 0.13 eV by which relaxing widened it at the cell's k-point. DD-RSH-CAM's share of exact exchange falls from 100% at short range to 25% at long range, which is the inverse of the crystal's electronic permittivity, and is half way between at 0.3 Å.", "With r²SCAN, VASP also relaxed the states that are stable or nearly so in a larger supercell, of 176 atoms whose images lie 15.0 Å apart, and corrected them likewise. That changed their energies by −0.02 eV at +1, −0.01 eV at 0 and −0.02 eV at −1. DD-RSH-CAM wasn't run in that cell, and its energies at those charges are given the same changes.", "As the Fermi level rises through the gap, the defect's charge goes from +1 to −1. (+1/−1) lies 4.13 eV above the valence-band top and 2.29 eV below the conduction-band bottom. It takes more than one electron at once (negative U), and there the charge 0 lies 1.53 eV higher.", "Counting from the valence-band top, the study from r²SCAN's energies, in HSE06's gap of 5.0 eV, has (+1/−1) at 2.96 eV. That puts (+1/−1) 2.03 eV below HSE06's conduction-band bottom.", "At a charge of +1, it has 1 O at 0.97 Å. At a charge of −1, it has 2 Lu at 2.34 Å, 2 Ba at 2.44 Å and 4 O at 2.45 to 2.82 Å.", "The defect's own relaxation in DD-RSH-CAM gained 0.03 eV at +1, 0.05 eV at 0 and 0.04 eV at −1.", "From H₂ gas at 1000 K and 1 bar, whatever else that would form, H⁺ costs −2.85 eV with the Fermi level at the valence-band top."]}, "run_times": {"this_property": ["Our DFT code, r²SCAN DFPT permittivity and Born charges with their ground state (16 atoms, 49 k-points, further k-points of its own for the field's response): 17 s on 16 vCPUs (AMD EPYC).", "Our DFT code, RPA@r²SCAN dielectric matrix at one q-point with its ground state (16 atoms, 4 k-points, 1,078 empty bands, 150 eV screening cutoff): 29 s on 16 vCPUs (AMD EPYC).", "Our DFT code, DD-RSH-CAM single point (16 atoms, 25 k-points): 64 s on 16 vCPUs (AMD EPYC).", "Our DFT code, DD-RSH-CAM's screened stand-in single point with band energies (16 atoms, 25 k-points, bands at 5 k-points): 2.5 min on 16 vCPUs (AMD EPYC).", "Our DFT code, r²SCAN single point (16 atoms, 49 k-points): 20 s on 4 vCPUs (Intel Xeon Platinum 8124M).", "Our DFT code, HSE06 single point with band energies (16 atoms, 25 k-points, bands at 5 k-points): 68 s on 16 vCPUs (AMD EPYC).", "Our DFT code, r²SCAN single point with band energies (16 atoms, 81 k-points, bands at 4 k-points): 38 s on 4 vCPUs (Intel Xeon Platinum 8175M).", "Our DFT code, r²SCAN DFPT Γ-point phonons, permittivity and Born charges with their ground state (16 atoms, 49 k-points, further k-points of its own for the field's response): 44 s on 16 vCPUs (AMD EPYC).", "pydefect, finite-size charge corrections, 40 runs: 2 to 4 s each on 4 vCPUs, summing to 85 s.", "Its runs, timed or not, include those on the perfect crystal, and the semilocal search for the defect's structures."]}}